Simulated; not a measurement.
{"formula": "Rb10Au4Se", "space_group": "R-3m", "property": "Mössbauer parameters", "of": {"nucleus": "197Au"}, "method": {"name": "r²SCAN", "program": "dft", "known_error": "Those of linear gold(I) were 11 to 38% too small, and those of square-planar gold(III) up to 1.9 mm/s off, most of all where the measured one is near zero. These runs use the DFT code's usual PAW data, as the ground state did."}, "notes": ["The hyperfine field rests on the calculated magnetic order, leaves out its orbital and dipolar parts, which can be as large, and isn't given as a value. It has hardly been tested at this nucleus, and may be several times off.", "Spin–orbit coupling is left out, which can move the gradients at and beside Au. In our tests it moved some heavy elements' by next to nothing, and Bi's in Bi₂Se₃ by over half.", "The gradients are those of the magnetic state, whose order, uneven filling of the orbitals or slight distortion can give a site a gradient or an asymmetry that the structure's symmetry forbids.", "The line was fitted to shifts from −1.47 to +2.45 mm/s, so one outside that range may be further off.", "The remaining notes are on the crystal's structure and ground state.", "r²SCAN can give a metal moments that are too large, or that the real one lacks, and can choose the wrong order."], "caution": "Some of these results are doubtful; see the notes after them.", "values": {"sites": {"Au1": {"isomer_shift_mm_per_s": null, "quadrupole_splitting_mm_per_s": -0.14, "Vzz_1e21_V_per_m2": -1.29, "asymmetry": 0, "Vzz_axis": "along c (towards a neighbouring Rb)", "contact_hyperfine_field_T": null}, "Au2": {"isomer_shift_mm_per_s": null, "quadrupole_splitting_mm_per_s": 0.15, "contact_hyperfine_field_T": null}}}, "structure": {"cell": {"a": 5.794, "c": 72.429}, "sites": [["Rb", "6c", 0, 0, 0.0478], ["Rb", "6c", 0, 0, 0.1501], ["Rb", "6c", 0, 0, 0.25], ["Rb", "6c", 0, 0, 0.3481], ["Rb", "6c", 0, 0, 0.4494], ["Au", "6c", 0, 0, 0.2002], ["Au", "6c", 0, 0, 0.3977], ["Se", "3a", 0, 0, 0]], "relaxed_in": "r²SCAN", "starting_structure": "a calculated one from the Alexandria database"}, "ground_state": {"method": "r²SCAN", "program": "dft", "energy_above_hull_meV_per_atom": 45, "magnetic_order": "ferromagnetic", "kind_of_order_is_decided_in_this_method": false}, "notes_on_the_results": {"notes": ["The parameters are for atoms at rest. Velocities are for the γ ray of 77.3 keV. The splitting has the sign of eQVzz, for the ground level's tabulated quadrupole moment Q of +547 mb (Stone, IAEA, INDC(NDS)-0833, 2021). A site's number counts its element's sites in the structure's order.", "At Au1 the isomer shift comes out as +7.69 mm/s.", "At Au1, a coarser mesh of k-points changes the quadrupole splitting by 0.01 mm/s.", "At Au1 the calculation gives a contact hyperfine field of +31.9 T, counted as positive along the crystal's net spin moment.", "At Au2 the isomer shift comes out as +7.41 mm/s.", "At Au2, a coarser mesh of k-points changes the quadrupole splitting by 0.04 mm/s.", "So its gradient, in 10²¹ V/m², isn't given as a value: Vzz = +1.37 along c (towards a neighbouring Rb) and η = 0.", "At Au2 the calculation gives a contact hyperfine field of +0.7 T, counted as positive along the crystal's net spin moment.", "By Löwdin's projections in the DFT code, Au1's d orbitals hold 9.95 electrons, and dxy + dx²−y² − (dxz + dyz)/2 − dz² is 0.00, with z along the axis of Vzz; Au2's d orbitals hold 9.95 electrons, and dxy + dx²−y² − (dxz + dyz)/2 − dz² is 0.00, with z along the axis of Vzz. These counts move charge from anions to cations, so they compare only between sites with like neighbours, and to about 0.03 electron. A positive imbalance makes Vzz more positive, but uneven p orbitals, which aren't counted, often outweigh it.", "The isomer shift is against a source in Pt, from the density at the nucleus by a straight line that is fitted to the measured shifts of 12 sites. It misses those by nearly a fifth of their range, so the shift isn't given as a value.", "The remaining notes are on the crystal's structure and ground state.", "The magnetic order is undecided, since the lowest states are too close to rank with confidence."]}, "run_times": {"this_property": ["r²SCAN single point with electric field gradients (15 atoms, 361 k-points, spin-polarised): 1.9 min on 16 vCPUs (Intel Xeon).", "r²SCAN single point with electric field gradients on a coarser k-mesh as a check (15 atoms, 169 k-points, spin-polarised): 2.6 min on 4 vCPUs (Intel Xeon).", "r²SCAN single point (15 atoms, 169 k-points, spin-polarised): 2.0 min on 16 vCPUs (Intel Xeon).", "Together these used 73 vCPU-minutes."]}}